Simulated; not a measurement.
{"formula": "Tl2SiS3", "space_group": "P-1", "property": "point defect", "of": {"defect": "Pb on Tl's site", "site": ["Tl", "2i", 0.3112, 0.2574, 0.6098]}, "method": {"name": "HSE06 supercell at one k-point, with the atoms held where r²SCAN+rVV10 left them after a search in PBEsol, and corrected for its size", "program": "VASP 6.6.1, with our DFT code for the band gap and the permittivities, and pydefect 0.10.1 for the correction"}, "notes": ["Charges from +1 to −1 were calculated, in a supercell of 48 atoms whose images lie 10.7 Å apart. There, at one mean-value k-point, away from Γ, VASP relaxed twelve defect structures with PBEsol, and then, with r²SCAN+rVV10, the best at each charge that the defect held. A relaxation stops, often at its first step in the second functional, once it is predicted to gain under 4 meV more in the first or 8 meV in the second, and that gain is counted. One that runs out of steps may have up to 50 meV left. The size correction (after Kumagai and Oba) uses a static permittivity of 12 to 22 by axis. Of two sites it is on the one that is lowest at a charge of +1, by 0.12 eV in PBEsol. Its other charges were started only there, and on another site its levels may differ.", "Spin–orbit coupling is left out, and could move a level in the 6p shell of Pb by half an eV or more, though hardly one in its 6s shell.", "Only the nearest neighbours are listed, so longer bonds may be left out.", "The remaining notes are on the crystal's structure and ground state.", "The gap in r²SCAN+rVV10 is typically 20 to 30% too narrow, by our tests.", "With spin–orbit coupling a gap in r²SCAN+rVV10 is usually too narrow, so it needn't be nearer the real one than the gap without."], "caution": "Some of these results are doubtful; see the notes after them.", "structure": {"cell": {"a": 6.549, "b": 6.681, "c": 8.328, "alpha": 68.2, "beta": 90.86, "gamma": 68.52}, "sites": [["Tl", "2i", 0.0592, 0.1115, 0.1713], ["Tl", "2i", 0.3112, 0.2574, 0.6098], ["Si", "2i", 0.4538, 0.4318, 0.1789], ["S", "2i", 0.1277, 0.5076, 0.2269], ["S", "2i", 0.2996, 0.7474, 0.5977], ["S", "2i", 0.479, 0.7511, 0.9962]], "relaxed_in": "r²SCAN+rVV10", "starting_structure": "a calculated one from the Materials Project"}, "values": {"host_band_gap_eV": 2.64, "stable_charges": [1, 0, -1], "transition_levels": [{"charges": "+1/0", "above_valence_band_eV": 2.3, "below_conduction_band_eV": 0.34}, {"charges": "0/-1", "above_valence_band_eV": 2.36, "below_conduction_band_eV": 0.28}]}, "ground_state": {"method": "r²SCAN+rVV10", "program": "our DFT code", "energy_above_hull_meV_per_atom": 0, "magnetic_order": "none"}, "notes_on_the_results": {"notes": ["VASP then ran HSE06 on three of the defect's structures and on the perfect cell, with the atoms held. Those are the states that were stable in r²SCAN or might become so, and the hybrid hasn't tested any other charge. The valence-band top is the perfect cell's highest level, moved by r²SCAN's step from its k-point to the true top, and the gap of 2.6 eV is HSE06's by our DFT code. These values leave out spin–orbit coupling, which narrows the ground state's gap by 0.13 eV.", "As the Fermi level rises through the gap, the defect's charge goes from +1 to 0, then −1. (+1/0) lies 2.30 eV above the valence-band top and 0.34 eV below the conduction-band bottom. (0/−1) lies 2.36 eV above the valence-band top and 0.28 eV below the conduction-band bottom.", "Counting from the valence-band top, the study from r²SCAN+rVV10's energies, in the same gap, has (+1/0) at 2.18 eV; (0/−1) at 2.32 eV.", "At a charge of +1, it has 7 S at 2.74 to 3.64 Å and 1 Si at 3.39 Å, where Tl had 7 S at 2.98 to 3.51 Å and 1 Si at 3.59 Å. At a charge of 0, with one unpaired electron and 53% of the atoms' spin on one Pb, it has 7 S at 2.84 to 3.53 Å and 1 Si at 3.64 Å, where Tl had 7 S at 2.98 to 3.51 Å and 1 Si at 3.59 Å. At a charge of −1, it has 6 S at 2.75 to 3.53 Å, where Tl had 7 S at 2.98 to 3.51 Å and 1 Si at 3.59 Å (of which 1 Si is now 3.81 Å away and 1 S is now 3.74 Å away), and lies 0.3 Å off the site.", "The charge 0 is stable by only 0.03 eV, which is within this method's error, so it may not be stable at all. In such a compound of Tl, HSE06's gap may be too wide as well as too narrow, and the levels' depths err with it.", "The remaining notes are on the crystal's structure and ground state.", "Learned potentials relaxed some other structures of this formula and put them higher, and DFT didn't calculate them, so one may still be lower."], "on_the_method": {"known_error": "Twenty donors' levels were 0.13 eV from measured ones on average, but the eight deeper than 0.1 eV were 0.3 off and the worst 1.2."}}, "run_times": {"this_property": ["Our DFT code, r²SCAN single point (12 atoms, 36 k-points): 9 s on 4 vCPUs (AMD EPYC).", "Our DFT code, r²SCAN single point (12 atoms, 120 k-points): 8 s on 16 vCPUs (AMD EPYC).", "Our DFT code, r²SCAN single point with band energies, 2 runs (12 atoms, 36 k-points): 6 s (bands at 53 k-points) and 10 s (bands at 102 k-points) on 16 vCPUs (AMD EPYC).", "Our DFT code, r²SCAN single point with band energies, 2 runs (12 atoms, 36 k-points): 12 s (bands at 15 k-points) and 16 s (bands at 30 k-points) on 4 vCPUs (AMD EPYC).", "Our DFT code, HSE06 single point with band energies (12 atoms, 36 k-points, bands at 4 k-points): 2.4 min on 16 vCPUs (AMD EPYC).", "Our DFT code, r²SCAN single point with band energies (12 atoms, 60 k-points, bands at 4 k-points): 11 s on 4 vCPUs (AMD EPYC).", "Our DFT code, r²SCAN DFPT Γ-point phonons, permittivity and Born charges with their ground state (12 atoms, 48 k-points, further k-points of its own for the field's response): 44 s on 16 vCPUs (AMD EPYC).", "Our DFT code, r²SCAN DFPT Γ-point phonons with their ground state (12 atoms, 210 k-points): 83 s on 16 vCPUs (AMD EPYC).", "pydefect, finite-size charge corrections, 13 runs: 2 to 3 s each on 4 vCPUs (AMD EPYC), summing to 32 s.", "Its runs, timed or not, include those on the perfect crystal, and the semilocal search for the defect's structures."]}}